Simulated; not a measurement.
{"formula": "CaRhAg", "space_group": "Imma", "property": "relaxed structure and formation energy", "method": {"name": "r²SCAN", "program": "dft", "known_error": "On alloys and other crystals with few anions or none in our tests, it missed measured formation enthalpies by 0.05 eV per atom and volumes by 1.5% on average. Its competing phases and elements may have used any of our builds. Put on one zero, their energies agreed within 0.13 meV per atom in nine of ten, but about one magnetic run in fifty ended in another state."}, "notes": ["A learned potential took the relaxation's first steps, and DFT finished it. No distortion of lower symmetry was looked for, except any that an order of spins or orbitals brings, so the crystal may be unstable against one.", "The hull is built from a list of measured and predicted phases of these elements, in the same method. Most of those were relaxed by a learned potential and then loosely by DFT, which in a few left the potential's cell as it was.", "In our tests the cohesive energies of 22 transition metals missed by 0.4 eV per atom on average, and a compound carries its elements' errors in proportion.", "The states at the Fermi level are averaged over about 0.1 eV.", "The formation energy is relative to fcc Ca, fcc Rh and fcc Ag.", "Our list of phases has no other structure of this formula, so none was compared.", "This is the lowest state found from eight collinear starts."], "values": {"formation_energy_eV_per_atom": -0.312, "energy_above_hull_meV_per_atom": 52, "cohesive_energy_eV_per_atom": 3.78, "band_gap_eV": 0.0, "states_at_fermi_level_per_eV_per_atom": 0.73, "unenhanced_sommerfeld_coefficient_mJ_per_K2_per_mol_of_atoms": 1.72, "density_g_per_cm3": 7.18, "volume_Å3_per_atom": 19.33, "magnetic_order": "none", "dimensions_of_bonding": 3, "is_polar": false, "nearest_neighbours_Å": {"Rh–Rh": 2.73, "Ag–Ag": 2.74, "Ca–Rh": 3.16}, "neighbours": {"Ca": "6 Rh (2 at 3.16 and 4 at 3.23 Å), 6 Ag (4 at 3.18 and 2 at 3.28 Å) and 4 Ca (2 at 3.28 and 2 at 3.42 Å)", "Rh": "2 Rh at 2.73 Å, 4 Ag at 2.74 Å and 6 Ca (2 at 3.16 and 4 at 3.23 Å) [icosahedron]", "Ag": "2 Ag at 2.74 Å, 4 Rh at 2.74 Å and 6 Ca (4 at 3.18 and 2 at 3.28 Å) [icosahedron]"}, "lowest_mixture_of_other_formulas": [{"formula": "CaAg2", "space_group": "Imma", "share_of_atoms": 0.5, "formation_energy_eV_per_atom": -0.28, "structure_is_from": "the Materials Project"}, {"formula": "CaRh2", "space_group": "P6_3/mmc", "share_of_atoms": 0.5, "formation_energy_eV_per_atom": -0.448, "structure_is_by_analogy": true}], "energy_above_that_mixture_meV_per_atom": 52}, "structure": {"cell": {"a": 5.458, "b": 5.471, "c": 7.77}, "sites": [["Ca", "4e", 0, 0.25, 0.617], ["Rh", "4c", 0.25, 0.25, 0.25], ["Ag", "4a", 0, 0, 0]], "relaxed_in": "r²SCAN", "before_relaxation": {"source": "a calculated one from the Alexandria database", "space_group": "Imma", "cell": {"a": 5.492, "b": 5.528, "c": 7.87}, "sites": [["Ca", "4e", 0, 0.25, 0.6174], ["Rh", "4c", 0.25, 0.25, 0.25], ["Ag", "4a", 0, 0, 0]]}}, "run_times": {"relaxation_and_ground_state": ["The learned potential PET-MAD, first guess at the structure, which DFT may not use (6 atoms): 17 s on 4 vCPUs (AMD EPYC).", "r²SCAN single point, 13 runs: from 6 s (6 atoms, 320 k-points, light settings) to 53 s (6 atoms, 9×9×9 k-mesh, spin-polarised) on 4 vCPUs (AMD EPYC), summing to 4.2 min.", "r²SCAN single point, 2 runs (12 atoms, spin-polarised, light settings): 10 s (160 k-points) and 17 s (192 k-points) on 16 vCPUs (AMD EPYC).", "r²SCAN relaxation (6 atoms, 7×7×7 k-mesh, 5 steps): 12 s on 4 vCPUs (AMD EPYC).", "r²SCAN relaxation (6 atoms, 9×9×9 k-mesh, 4 steps): 8 s on 16 vCPUs (AMD EPYC).", "r²SCAN single point with band energies (6 atoms, 7×7×7 k-mesh, bands at 280 k-points): 7 s on 16 vCPUs (AMD EPYC).", "Together these used 30 vCPU-minutes."]}}